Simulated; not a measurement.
{"formula": "Tl3AcPu2Se6", "space_group": "C2/m", "property": "magnetic ordering temperature, exchange couplings and magnons", "method": {"name": "r²SCAN+rVV10 fit to collinear orders' energies, with a classical Monte Carlo", "program": "The DFT code and UppASD 6.0.2", "known_error": "Our tests had too few crystals with such spins to give its error."}, "notes": ["These values belong to the calculated collinear order, which may well not be the real one, and another order would have others.", "The couplings are from the energies of collinear orders, with the relaxed crystal held. 16 runs were made, in cells of up to 24 atoms. The k-meshes have 30 to 60 points.", "The Curie–Weiss temperature is much rougher than an ordering temperature, and can have the wrong sign where couplings compete.", "With the same couplings, quantum spins S would have mean-field and Curie–Weiss temperatures (S + 1)/S times as large as these classical ones.", "The remaining notes are on the crystal's structure and ground state.", "A partly filled 5f shell has several states in r²SCAN, and a calculation can end in one that is up to 0.1 eV per atom above the lowest, with another gap and another ranking of the magnetic orders.", "r²SCAN puts the filled 5f levels of plutonium too high and the empty ones too low, so the real gap may be much wider than r²SCAN's.", "With spin–orbit coupling a gap in r²SCAN+rVV10 is usually too narrow, so it needn't be nearer the real one than the gap without.", "r²SCAN+rVV10 can choose the wrong magnetic order, or give one to a crystal that really has none."], "caution": "Some of these results are doubtful; see the notes after them.", "values": {"neel_temperature_K": null}, "structure": {"cell": {"a": 7.578, "b": 13.013, "c": 7.992, "beta": 108.27}, "sites": [["Tl", "2a", 0, 0, 0], ["Tl", "4g", 0, 0.3361, 0], ["Ac", "2d", 0, 0.5, 0.5], ["Pu", "4h", 0, 0.167, 0.5], ["Se", "4i", 0.2214, 0, 0.7096], ["Se", "8j", 0.2455, 0.3255, 0.7145]], "relaxed_in": "r²SCAN+rVV10", "starting_structure": "a calculated one from the Alexandria database"}, "ground_state": {"method": "r²SCAN+rVV10", "program": "dft", "energy_above_hull_meV_per_atom": 15, "magnetic_order": "antiferromagnetic"}, "notes_on_the_results": {"notes": ["The fit is too poor for any of the figures below to be given as a value. Such a misfit comes from couplings of more than two spins, from orbitals that are filled differently in different orders, or from longer couplings than could be fitted.", "They are fitted to E = −Σ J e·e over pairs of unit vectors, so a positive J favours parallel spins. There are 7 couplings, out to 8.7 Å, which take in those of longer bonds. Of the couplings, 3 are too small to tell from none, and taken as none. The fit misses the energies by 0.47 meV per spin, where those energies span 5.0 meV per spin. The spins are Pu 5.0 μB, by the orders' net moments. Spin–orbit coupling is left out, and the functional describes the f moments of Pu badly, so what follows may be far from the truth.", "The chief couplings in meV, each with the first atom's number of such neighbours and how their spins lie: Pu–Pu +3.47 (1 at 4.35 Å, parallel), −0.52 (2 at 4.36 Å, opposed), −0.24 (4 at 7.53 Å, opposed), −0.65 (2 at 7.58 Å, parallel).", "All of one atom's couplings add up to: Pu +4.19 meV. In such a sum each counts as positive where it favours this order. In the model, parallel spins lie 2.0 meV per spin above this order, with the structure held.", "Cooled in UppASD, the model ends in a spiral or canted state, 0.48 meV per spin below this order. That gain is 18.7% of the cooled state's energy. In that state the Pu–Pu pairs at 4.36 Å that are opposed in this order have a mean cosine of −0.38, and the Pu–Pu pairs at 7.58 Å that are parallel in this order have a mean cosine of −0.71. The gain is under twice what the fit misses its own energies by, so it doesn't show which state is really lower.", "In a classical Monte Carlo (UppASD) the cooled state orders at 3.7 K, against 20 K in mean field. That state isn't the collinear order that was calculated. In one direction its order has next to no stiffness, since its layers or chains are hardly coupled or since couplings cancel, and a lone layer or chain of such spins never quite orders. So the Monte Carlo's figure is only an estimate: the temperature at which the order spreads across the finite sample that was simulated, or across one of its layers. Whether and where the real crystal orders would depend on its anisotropy and on quantum fluctuations, which are left out. The Curie–Weiss temperature is +0.61 K for these classical spins.", "The remaining notes are on the crystal's structure and ground state.", "The ground state's moments on plutonium are the spins alone, without the orbital moments that spin–orbit coupling brings. The real moments on plutonium, and their order, may be quite different, or they may vanish.", "The ground state's band edges weren't searched for again with spin–orbit coupling, so its gap with that may be too wide."]}, "run_times": {"this_property": ["r²SCAN+rVV10 single point, 16 runs (spin-polarised): from 66 s to 17 min (both of those: 24 atoms, 32 k-points) on 16 vCPUs, summing to 63 min.", "UppASD, classical Heisenberg Monte Carlo temperature scan with the model's ground state (4 spins and 18 couplings per cell, supercells of some thousands of spins): 57 s on 16 vCPUs (AMD EPYC).", "Together these used 17 vCPU-hours."]}}